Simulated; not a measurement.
{"formula": "CuN3", "space_group": "I4_1/amd", "property": "relaxed structure and ground state", "method": {"name": "vdW-DF3-opt2", "program": "VASP 6.6.1", "in_general": "The crystal is relaxed with density functional theory in VASP, a plane-wave PAW code, using vdW-DF3-opt2, a nonlocal van der Waals functional, with spin. DFT starts from a learned potential's guess (PET-MAD or PET-OMat) where that lies near the starting structure, and from the starting structure too where the guess goes far. A few collinear magnetic orders are tried wherever a moment survives, and the relaxation keeps the starting symmetry unless such an order lowers it. All this is at 0 K, for perfectly ordered crystals, without zero-point energy, spin–orbit coupling or a Hubbard U. VASP gives the energies, forces and stresses, and our own optimiser moves the atoms and the cell, with the stress corrected for the finite cutoff."}, "structure": {"origin_choice": 2, "cell": {"a": 8.294, "c": 5.791}, "sites": [["Cu", "8c", 0, 0, 0], ["N", "8d", 0, 0, 0.5], ["N", "16h", 0, 0.0592, 0.6861]], "relaxed_in": "vdW-DF3-opt2", "starting_structure": "a measured one from the Crystallography Open Database", "before_relaxation": {"space_group": "I4_1/a", "origin_choice": 2, "cell": {"a": 8.653, "c": 5.594}, "sites": [["Cu", "8c", 0, 0, 0], ["N", "8d", 0, 0, 0.5], ["N", "16f", 0.077, 0.077, 0.375]]}}, "values": {"volume_Å3_per_atom": 12.45, "density_g_per_cm3": 3.52, "formation_energy_eV_per_atom": 0.512, "band_gap_eV": 1.14, "least_direct_gap_eV": 1.14, "magnetic_order": "none"}, "measured": ["The calculation began from the structure of COD 2310148 (Wilsdorf, Acta Crystallographica, 1948, doi:10.1107/S0365110X48000314)."], "notes_on_the_results": {"notes": ["Relaxed CuN₃: space group I4_1/amd, 16 atoms in the primitive cell, 12.45 Å³ per atom, 3.52 g/cm³", "The crystal began in space group I4_1/a with 16 atoms in the primitive cell, and ended within 0.03 Å of this higher symmetry.", "Neighbours: Cu has 6 N (2 at 1.88 and 4 at 2.63 Å, the nearest two 180° apart) [2 more N at 2.90 Å]. N1 has 2 N at 1.18 Å (180° apart). N2 has 1 N at 1.18 Å and 3 Cu (1 at 1.88 and 2 at 2.63 Å). The shortest Cu–Cu distance is 3.27 Å.", "The strongest bonds, judged by their lengths, form chains, and the shortest contact between those is Cu–N at 2.63 Å.", "DFT ends in this structure both from the starting structure and from a learned potential's guess.", "Formation energy: 0.512 eV per atom, from fcc Cu (space group Fm-3m) and N₂ molecules.", "Magnetism: no moments survive from a start with parallel spins.", "Band gap (vdW-DF3-opt2): 1.14 eV, direct, at Γ."]}, "run_times": {"this_calculation": ["The learned potential PET-MAD, first guess at the structure, which DFT may not use (16 atoms): 13 s on 4 vCPUs (Intel Xeon).", "VASP, vdW-DF3-opt2 single point, 2 runs (16 atoms, 32 k-points, spin-polarised, light settings): 41 to 46 s each on 32 vCPUs (Intel Xeon).", "The learned potential PET-OMat, finite-difference Hessian to precondition DFT's relaxation, 3 runs (16 atoms): 9 to 11 s each on 4 vCPUs (AMD EPYC), summing to 30 s.", "VASP, vdW-DF3-opt2 relaxation, 3 runs (16 atoms): from 2.3 min (96 k-points, 3 steps) to 7.3 min (3×3×3 k-mesh, 21 steps) on 32 vCPUs (Intel Xeon), summing to 13 min.", "VASP, vdW-DF3-opt2 single point with band energies (16 atoms, 45 k-points, bands at 39 k-points): 64 s on 32 vCPUs (AMD EPYC).", "Together these used 8.3 vCPU-hours."]}}